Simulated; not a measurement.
{"formula": "SrMgIn", "space_group": "Pnma", "property": "relaxed structure and formation energy", "method": {"name": "r²SCAN", "program": "dft", "known_error": "On alloys and other crystals with few anions or none in our tests, it missed measured formation enthalpies by 0.05 eV per atom and volumes by 1.5% on average. Its competing phases and elements may have used any of our builds. Put on one zero, their energies agreed within 0.13 meV per atom in nine of ten, but about one magnetic run in fifty ended in another state."}, "notes": ["A learned potential took the relaxation's first steps, and DFT finished it. No distortion of lower symmetry was looked for, except any that an order of spins or orbitals brings, so the crystal may be unstable against one.", "The hull is built from a list of measured and predicted phases of these elements, in the same method. Most of those were relaxed by a learned potential and then loosely by DFT, which in a few left the potential's cell as it was.", "The states at the Fermi level are averaged over about 0.1 eV.", "The formation energy is relative to fcc Sr (ferromagnetic in r²SCAN, unlike the real metal; the moments lower that metal by about 8 meV per Sr atom), hcp Mg and tetragonal In."], "values": {"formation_energy_eV_per_atom": -0.419, "energy_above_hull_meV_per_atom": 9, "cohesive_energy_eV_per_atom": 2.39, "band_gap_eV": 0.0, "states_at_fermi_level_per_eV_per_atom": 0.7, "unenhanced_sommerfeld_coefficient_mJ_per_K2_per_mol_of_atoms": 1.64, "density_g_per_cm3": 4.11, "volume_Å3_per_atom": 30.52, "magnetic_order": "none", "dimensions_of_bonding": 3, "is_polar": false, "nearest_neighbours_Å": {"Mg–In": 2.97, "Sr–In": 3.51}, "neighbours": {"Sr": "6 In at 3.51 to 4.02 Å, 6 Mg at 3.54 to 3.85 Å and 4 Sr (2 at 4.23 and 2 at 4.27 Å)", "Mg": "4 In (2 at 2.97 and 2 at 3.07 Å) and 6 Sr at 3.54 to 3.85 Å", "In": "4 Mg (2 at 2.97 and 2 at 3.07 Å) and 5 Sr (2 at 3.51, 1 at 3.53 and 2 at 3.60 Å)"}, "shortest_distances_of_other_pairs_Å": {"Mg–Mg": 3.91}, "lowest_mixture_of_other_formulas": [{"formula": "Sr3Mg2In3", "space_group": "Cmcm", "share_of_atoms": 0.485, "formation_energy_eV_per_atom": -0.431, "structure_is_from": "Alexandria"}, {"formula": "Sr3Mg4In4", "space_group": "Immm", "share_of_atoms": 0.333, "formation_energy_eV_per_atom": -0.394, "structure_is_from": "Alexandria"}, {"formula": "Sr2Mg3In", "space_group": "R-3m", "share_of_atoms": 0.182, "formation_energy_eV_per_atom": -0.254, "structure_is_from": "Alexandria"}], "energy_above_that_mixture_meV_per_atom": -32}, "structure": {"cell": {"a": 8.219, "b": 5.025, "c": 8.867}, "sites": [["Sr", "4c", 0.0055, 0.25, 0.1946], ["Mg", "4c", 0.1645, 0.25, 0.5725], ["In", "4c", 0.292, 0.25, 0.8978]], "relaxed_in": "r²SCAN", "before_relaxation": {"source": "a calculated one from the Open Quantum Materials Database", "space_group": "Pnma", "cell": {"a": 8.206, "b": 5.057, "c": 8.833}, "sites": [["Sr", "4c", 0.0043, 0.25, 0.1954], ["Mg", "4c", 0.1679, 0.25, 0.5731], ["In", "4c", 0.2921, 0.25, 0.8984]]}}, "notes_on_the_results": {"notes": ["The crystal lies 9 meV per atom above another structure of this formula, one built by analogy with a form of SrMgPt, in space group P4/nmm. That structure has a formation energy of −0.428 eV per atom and 31.3 Å³ per atom, and is listed with 6 atoms in its primitive cell. On its own mesh of k-points, that structure's gap is zero in r²SCAN.", "The relaxed crystal is itself among the listed phases, one from OQMD.", "No lower state came from starting with parallel or opposed spins."]}, "run_times": {"relaxation_and_ground_state": ["The learned potential PET-MAD, first guess at the structure, which DFT may not use (12 atoms): 11 s on 4 vCPUs (AMD EPYC).", "r²SCAN single point, 9 runs (12 atoms): from 7 s (90 k-points, light settings) to 38 s (90 k-points, spin-polarised, light settings) on 4 vCPUs (AMD EPYC), summing to 3.0 min.", "r²SCAN single point, 3 runs (spin-polarised, light settings): from 13 s (12 atoms, 90 k-points) to 15 s (24 atoms, 48 k-points) on 16 vCPUs (AMD EPYC), summing to 42 s.", "r²SCAN relaxation (12 atoms, 108 k-points, 4 steps): 15 s on 16 vCPUs (AMD EPYC).", "r²SCAN single point with band energies (12 atoms, 128 k-points, bands at 137 k-points): 17 s on 16 vCPUs (Intel Xeon).", "Together these used 32 vCPU-minutes."]}}